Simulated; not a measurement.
{"formula": "Rb2Cd5As4", "space_group": "Cmcm", "property": "orbital make-up of the electronic states", "method": {"name": "r²SCAN+rVV10, with Löwdin's projections of the states", "program": "our DFT code", "known_error": "In our tests on 61 crystals, our DFT code and VASP agreed within 0.05 eV on a centre and 1 point on a share nine times in ten, but another choice of orbitals often changes a share by 10 to 60% of itself, and typically moves a centre by 0.1 eV, or by 0.3 for an early metal's d and 0.7 for a metal's p."}, "notes": ["Our DFT code projects the states on free atoms' orbitals, made orthogonal by Löwdin's method, and our own script averages over energy, so counts and shares are approximate.", "A shell's centre is the mean energy of the middle 80% of its filled states, over all its element's atoms, and its marks are the means around their 10% and 90% points. Its count includes its share of the bonds, so a formally empty shell has one too.", "In our tests against measurement (in arXiv:1505.05245 and arXiv:2007.11150), r²SCAN put the d states of Zn and Cd 1.6 to 3.2 eV too high.", "Energies are from the valence-band top, and states are counted down to −17 eV. A shell may have gaps between its marks, so its centre is a mean and needn't be a level. Weight in a distant band can pull a mark far out, and the centre too.", "The shares of the highest filled and the lowest empty state are means over any states that are degenerate with them. Those within 0.3 eV can differ, since a flatter band nearby can outweigh that state.", "These states are calculated without spin–orbit coupling, which would split Rb 4p."], "caution": "Some of these results are doubtful; see the notes after them.", "values": {"filled_shells": {"Rb 4p": {"electrons_per_atom": 6.0, "centre_eV": -12.0, "lower_mark_eV": -12.2, "upper_mark_eV": -11.6}, "Cd 4d": {"electrons_per_atom": 10.0, "centre_eV": -8.84, "lower_mark_eV": -9.3, "upper_mark_eV": -8.4}, "As 4s": {"electrons_per_atom": 1.8, "centre_eV": -10.5, "lower_mark_eV": -11.6, "upper_mark_eV": -6.1}, "As 4p": {"electrons_per_atom": 4.6, "centre_eV": -2.2, "lower_mark_eV": -5.3, "upper_mark_eV": -0.7}}, "shares_within_0.3_eV_of_the_valence_band_top_percent": {"As 4p": 91, "Cd 4d": 4, "the rest": 5}, "shares_within_0.3_eV_of_the_conduction_band_bottom_percent": {"As 4s": 29, "As 4p": 23, "Cd 4d": 1, "the rest": 46}, "shares_of_the_highest_filled_state_percent": {"As 4p": 91, "Cd 4d": 5, "the rest": 4}, "shares_of_the_lowest_empty_state_percent": {"As 4s": 35, "As 4p": 13, "Cd 4d": 1, "the rest": 52}}, "structure": {"cell": {"a": 12.423, "b": 7.576, "c": 12.486}, "sites": [["Rb", "8e", 0.2093, 0, 0], ["Cd", "4c", 0, 0.0064, 0.25], ["Cd", "8f", 0, 0.3495, 0.6059], ["Cd", "8g", 0.1469, 0.3809, 0.25], ["As", "8f", 0, 0.2736, 0.0992], ["As", "8g", 0.1568, 0.7519, 0.25]], "relaxed_in": "r²SCAN+rVV10", "starting_structure": "a measured one from the Crystallography Open Database"}, "ground_state": {"method": "r²SCAN+rVV10", "program": "our DFT code", "energy_above_hull_meV_per_atom": 0, "magnetic_order": "none"}, "notes_on_the_results": {"notes": ["The highest energy at which Rb 4p holds most of the states is −11.78 eV, and the next band begins 0.05 eV above that.", "At the conduction-band bottom the band is so light that few k-points lie near it, so the shares within 0.3 eV of it may be off by 10 points.", "The rest of the states lies in shells that aren't named, such as most elements' outer s, or in no orbital, as between the atoms. At the conduction-band bottom it is so large that the named shells are a poor description. Most metals' empty p shells aren't projected on, so their neighbours' counts and shares take in part of that weight.", "The remaining notes are on the crystal's structure and ground state.", "In r²SCAN+rVV10, a gap as narrow as this crystal's is often half the real one, or less."]}, "run_times": {"this_property": ["Our DFT code, r²SCAN+rVV10 single point with density of states (22 atoms, 75 k-points, 405-point k-mesh for the density of states): 2.0 min on 16 vCPUs (Intel Xeon)."]}}